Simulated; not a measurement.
{"series": "Exchange of Cl in VCl4 with a co-reactant, in the gas", "what_changes": "the co-reactant", "about": "These values are gathered from the members' own records, and the series may have further members that aren't given here. A pair of members is compared in the methods that have both. The methods disagree on it if two put it in opposite orders, each by more than any stated margin, and it's otherwise too close to tell if one is within that margin. Signs are counted likewise. A percentage is null where the mean size is within the margin. Agreement between methods doesn't show that they're right.", "quantities": [{"quantity": "the reaction's enthalpy at 298 K, in kJ/mol", "methods_and_checks": ["Single points, in Gaussian bases, on PBE0-D3(BJ) structures, with shared vibrational and spin–orbit terms. CCSD(T) is in a triple-zeta basis, with MP2's correction to quadruple zeta. A member may never have been made. The check that follows covers only the members that are marked as within it. On 30 measured exchange enthalpies (nearly all the mean, per ligand, of replacing all of a centre's halides, methyls or hydrides with HF or water), ωB97M-V is off by a mean of 5 kJ/mol (11%), and passes the marks that were set beforehand."], "members": [{"member": "HF, which leaves F on the centre and gives H–Cl", "ωB97M-V": -15.8, "PBE0-D3(BJ)": -6.9, "r²SCAN-D4": -13.6, "ωB97M(2)": -4.7, "CCSD(T)": -3.1}, {"member": "NH3, which leaves NH2 on the centre and gives H–Cl", "ωB97M-V": 25.7, "PBE0-D3(BJ)": 30.6, "r²SCAN-D4": 35.0, "ωB97M(2)": 31.8, "CCSD(T)": 21.4}, {"member": "H2O, which leaves OH on the centre and gives H–Cl", "ωB97M-V": 2.9, "PBE0-D3(BJ)": 10.4, "r²SCAN-D4": 9.1, "ωB97M(2)": 10.8, "CCSD(T)": 7.0}], "agreement": {"margin": 4.0, "all methods": {"on_each_member's_sign": {"agree": 1, "disagree": 0, "too_close_to_tell": 2}, "on_each_pair's_order": {"agree": 3, "disagree": 0}}, "PBE0-D3(BJ) against ωB97M-V": {"on_each_member's_sign": {"agree": 2, "disagree": 0, "too_close_to_tell": 1}, "on_each_pair's_order": {"agree": 3, "disagree": 0}, "mean_difference": 7.1, "mean_absolute_difference_as_percent_of_the_mean_size": 48.0, "mean_absolute_difference_in_changes_between_members_as_percent_of_their_mean_size": 9.6}, "r²SCAN-D4 against ωB97M-V": {"on_each_member's_sign": {"agree": 2, "disagree": 0, "too_close_to_tell": 1}, "on_each_pair's_order": {"agree": 3, "disagree": 0}, "mean_difference": 5.9, "mean_absolute_difference_as_percent_of_the_mean_size": 39.9, "mean_absolute_difference_in_changes_between_members_as_percent_of_their_mean_size": 17.1}, "ωB97M(2) against ωB97M-V": {"on_each_member's_sign": {"agree": 2, "disagree": 0, "too_close_to_tell": 1}, "on_each_pair's_order": {"agree": 3, "disagree": 0}, "mean_difference": 8.37, "mean_absolute_difference_as_percent_of_the_mean_size": 56.5, "mean_absolute_difference_in_changes_between_members_as_percent_of_their_mean_size": 12.0}, "CCSD(T) against ωB97M-V": {"on_each_member's_sign": {"agree": 1, "disagree": 0, "too_close_to_tell": 2}, "on_each_pair's_order": {"agree": 3, "disagree": 0}, "mean_difference": 4.17, "mean_absolute_difference_as_percent_of_the_mean_size": 47.5, "mean_absolute_difference_in_changes_between_members_as_percent_of_their_mean_size": 41.0}}}, {"quantity": "the saddle point's enthalpy over the separate reactants at 298 K, in kJ/mol", "methods_and_checks": ["Single points, in Gaussian bases, on PBE0-D3(BJ) structures, with shared vibrational and spin–orbit terms. CCSD(T) is in a triple-zeta basis, with MP2's correction to quadruple zeta. A member may never have been made. The check that follows covers only the members that are marked as within it. A check on 9 measured activation energies (of β-hydride elimination from alkyls of B, Al and Ga, and of the decay of SiH4, Si2H6 and GeH4) missed its marks, as only 5 gave a saddle in PBE0. With ωB97M-V added for such saddles, 9 of the same cases give one, and ωB97M-V is off by a mean of 10 kJ/mol (6.3%), and most on Si2H6, whose saddle lies under its products. Its changes between like molecules are 83% off, and too few are clear for a verdict. Any complex of the two reactants isn't calculated here. Where a Lewis acid meets a base such as NH3 or H2O, the barrier from their complex can be higher by 100 kJ/mol or more."], "members": [{"member": "HF, which leaves F on the centre and gives H–Cl", "ωB97M-V": 42.9, "PBE0-D3(BJ)": 39.6, "r²SCAN-D4": 27.2, "ωB97M(2)": 47.0, "CCSD(T)": 49.8}, {"member": "NH3, which leaves NH2 on the centre and gives H–Cl", "ωB97M-V": 69.4, "PBE0-D3(BJ)": 57.6, "r²SCAN-D4": 55.5, "ωB97M(2)": 77.2, "CCSD(T)": 70.4}, {"member": "H2O, which leaves OH on the centre and gives H–Cl", "ωB97M-V": 38.7, "PBE0-D3(BJ)": 33.4, "r²SCAN-D4": 27.5, "ωB97M(2)": 46.0, "CCSD(T)": 42.3}], "agreement": {"margin": 4.0, "all methods": {"on_each_member's_sign": {"agree": 3, "disagree": 0}, "on_each_pair's_order": {"agree": 2, "disagree": 0, "too_close_to_tell": 1}}, "PBE0-D3(BJ) against ωB97M-V": {"on_each_member's_sign": {"agree": 3, "disagree": 0}, "on_each_pair's_order": {"agree": 3, "disagree": 0}, "mean_difference": -6.8, "mean_absolute_difference_as_percent_of_the_mean_size": 13.5, "mean_absolute_difference_in_changes_between_members_as_percent_of_their_mean_size": 27.7}, "r²SCAN-D4 against ωB97M-V": {"on_each_member's_sign": {"agree": 3, "disagree": 0}, "on_each_pair's_order": {"agree": 2, "disagree": 0, "too_close_to_tell": 1}, "mean_difference": -13.6, "mean_absolute_difference_as_percent_of_the_mean_size": 27.0, "mean_absolute_difference_in_changes_between_members_as_percent_of_their_mean_size": 14.7}, "ωB97M(2) against ωB97M-V": {"on_each_member's_sign": {"agree": 3, "disagree": 0}, "on_each_pair's_order": {"agree": 2, "disagree": 0, "too_close_to_tell": 1}, "mean_difference": 6.4, "mean_absolute_difference_as_percent_of_the_mean_size": 12.7, "mean_absolute_difference_in_changes_between_members_as_percent_of_their_mean_size": 12.1}, "CCSD(T) against ωB97M-V": {"on_each_member's_sign": {"agree": 3, "disagree": 0}, "on_each_pair's_order": {"agree": 3, "disagree": 0}, "mean_difference": 3.83, "mean_absolute_difference_as_percent_of_the_mean_size": 7.6, "mean_absolute_difference_in_changes_between_members_as_percent_of_their_mean_size": 19.2}}}]}